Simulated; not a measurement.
{"formula": "SrSn2F11", "space_group": "Cmmm", "property": "band gap", "method": {"name": "HSE06, without phonons or spin–orbit coupling, but for the values that name the coupling", "program": "dft", "known_error": "We have no test on such magnets, and in our tests on 44 magnetic insulators of 3d metals HSE06 missed the measured gap by 0.7 eV on average."}, "notes": ["That is with the moments along c, and is only an estimate, since a magnet's band edges may be other states in the two methods.", "Coordinates of k are in the reciprocal axes of the conventional cell.", "The remaining notes are on the crystal's structure and ground state.", "r²SCAN can choose the wrong magnetic order, or give one to a crystal that really has none."], "caution": "The crystal's structure or ground state is in some doubt; see the notes after the results.", "values": {"band_gap_eV": 4.48, "gap_type": "direct", "valence_top_at": "zone-boundary point k = (0, 1, 0)", "conduction_bottom_at": "zone-boundary point k = (0, 1, 0)", "least_direct_gap_eV": 4.48, "band_gap_with_spin_orbit_eV": 4.48, "sizes_of_the_largest_moments_within_atomic_spheres_μB": {"F": 0.87}}, "structure": {"cell": {"a": 7.819, "b": 11.157, "c": 5.564}, "sites": [["Sr", "2a", 0, 0, 0], ["Sn", "4f", 0.25, 0.25, 0.5], ["F", "2c", 0.5, 0, 0.5], ["F", "4j", 0, 0.3065, 0.5], ["F", "16r", 0.1865, 0.1342, 0.2555]], "relaxed_in": "r²SCAN", "starting_structure": "a calculated one from the Alexandria database"}, "ground_state": {"method": "r²SCAN", "program": "dft", "energy_above_hull_meV_per_atom": 41, "band_gap_eV": 2.48, "band_gap_with_spin_orbit_eV": 2.48, "magnetic_order": "ferromagnetic", "kind_of_order_is_decided_in_this_method": false}, "notes_on_the_results": {"notes": ["Both edges belong to the minority spin.", "Spin–orbit coupling doesn't change the gap in r²SCAN on this structure, and so is taken not to change HSE06's.", "The remaining notes are on the crystal's structure and ground state.", "The crystal's relaxation moved far from the starting structure.", "The crystal's relaxation began in space group Ibam with 28 atoms in the primitive cell, and ended within 0.03 Å of the higher symmetry of space group Cmmm.", "The magnetic order is undecided, since the lowest states are too close to rank with confidence."]}, "run_times": {"this_property": ["HSE06 single point with band energies (14 atoms, 36 k-points, bands at 5 k-points, spin-polarised): 23 s on 16 vCPUs (AMD EPYC)."]}}